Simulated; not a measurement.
{"subject": "GaAs with Sn on 1.56% of the Ga sites (3.4×10²⁰ cm⁻³)", "series": ["Dopants on 1.56% of the Ga sites of GaAs (3.4×10²⁰ cm⁻³)", "Sn on Ga in GaAs"], "host": {"name": "GaAs", "space_group": "F-43m", "conventional_vectors_ang": {"a": [5.668, 0.0, 0.0], "b": [0.0, 5.668, 0.0], "c": [0.0, 0.0, 5.668]}, "about": "Its lattice was relaxed beforehand in our DFT code, with r²SCAN.", "conduction_edge_at": "Γ", "valence_edge_at": "Γ"}, "cell": {"about": "One neutral dopant in a periodic cell with the undoped lattice, so the dopants form an ordered array, all of them substitutional, with no pairs, clusters or compensating defects. It doesn't show whether so much can be dissolved, or how much of it would be active in a real sample. In particular, one neutral dopant can't form a negative DX centre by taking another's electron.", "formula": "Ga63As64Sn", "nearest_dopants_apart_ang": 16.0, "vectors_ang": [[0.0, 11.336, 11.336], [11.336, 0.0, 11.336], [11.336, 11.336, 0.0]]}, "structure": {"method": "r²SCAN in VASP 6.6.1 (our patched build), on a k-mesh of 3×3×3, through Γ, with our own optimiser. PBEsol first relaxed 6 starts with no symmetry in a cell of 64 atoms: the dopant on its site, with its neighbours moved out or in, with a bond broken in either of two ways, and shaken. r²SCAN then relaxed the lowest few there, each with the symmetry that it nearly had, and the best once more with no symmetry and a bond stretched. The lowest, and up to three others that might be lower at this concentration, were then relaxed in this cell. A form with less symmetry is taken only if it's lower by about 0.03 eV. In r²SCAN, a dopant whose valence differs from the replaced atom's began with a moment, and unless one is given lost it, or was lower without it. A hybrid's own relaxation, which wasn't run, might trap a carrier that this leaves free.", "site": "Ga site, beside 4 As", "point_group": "-43m", "keeps_the_site's_symmetry": true, "dopant's_move_ang": 0.0, "bonds_ang": ["As 2.604", "As 2.604", "As 2.604", "As 2.604"], "the_replaced_atom's_bonds_ang": ["As 2.454", "As 2.454", "As 2.454", "As 2.454"], "atoms_near_the_dopant_ang": ["Sn 0.000 0.000 0.000", "As 1.503 -1.503 -1.503", "As -1.503 -1.503 1.503", "As 1.503 1.503 1.503", "As -1.503 1.503 -1.503", "Ga 2.869 2.869 -0.024", "Ga -2.869 -2.869 -0.024", "Ga 2.869 -0.024 2.869", "Ga 0.024 -2.869 2.869", "Ga -2.869 -0.024 -2.869", "Ga 0.024 2.869 -2.869", "Ga -0.024 2.869 2.869", "Ga -2.869 0.024 2.869", "Ga -2.869 2.869 0.024", "Ga -0.024 -2.869 -2.869", "Ga 2.869 0.024 -2.869", "Ga 2.869 -2.869 0.024"]}, "lattice_strain": {"no_result": "It's left out, as this cell's k-mesh is too coarse. "}, "bands": {"method": "Each method is a self-consistent run in VASP 6.6.1 (our patched build) on the structure above, with a Gaussian smearing of 0.08 eV and no spin–orbit coupling. Our own script unfolds its orbitals by projecting them on the host's Bloch states. A doped cell's band edge is where most of the weight of the host's edge state has gone, so the dopant's own states may lie in the gap beyond it. Where the dopant splits degenerate states, an edge or valley is the mean of those that fold onto one k-point of the cell. Changes are from the same cell with no dopant, and an edge's own shift is against the mean potential at the cores of the host's atoms beyond the dopant's neighbours. A share on an atom is that of the weight within all the atoms' spheres. Carriers count as free where over half of their orbital (or 35%, if that gives a whole number of them) lies on the host's few states nearest the edge, or nearly all on its nearest dozen, and the edge itself holds some. Two filled orbitals that share one such state evenly count as one. The plane waves reach 430 eV, with the PAW files As_GW, Ga_d_GW and Sn_d. The undoped host's Fermi surface for that many carriers comes from fine k-meshes of its primitive cell, in the same method, at 0 K, and gives the rigid bands' values. The unfolded band's shift and slope at 4 pairs of k-points then give the values with the dopant, and those with the same carriers in a uniform background in its place. Those points lie away from the array's Bragg planes, on HSE06's surface for the nearest of 0.5, 1, 2 or 3 carriers in the cell. An ordered array also slows an orbital just by mixing in the host's states that it folds nearby, as a random alloy wouldn't. So the slope is divided by that which the same mixture of up to 14 of the nearest would have in the rigid bands. The Fermi level and the edges keep the array's repulsion between those states, except among nearly level ones, whose mean is taken. The optical mass is ne²/ε₀ωp², with ωp unscreened, so a measured plasma edge lies lower by about √ε∞. It has no enhancement by phonons. None of these functionals has the carriers' dynamical screening, which narrows a real doped crystal's gap, and only the hybrid has part of their exchange. The absorption edge is the lowest vertical transition that the carriers don't block, whether or not it's allowed, with no excitons or band tails. The band that holds no carriers is taken to shift as its edge does. The array folds host states near the conduction edge onto each other, and the dopant's self-consistent potential mixes them. The scattering potential is the root-mean-square matrix element between those that first become nearly level, about 0.43 eV from the edge and 0.96 Å⁻¹ apart, times the cell's volume. Where a second band is nearly level at the same wavevector, the mean includes the element with it too, which may be zero by symmetry. In the Born approximation the rate of scattering between them goes as its square. It isn't a mobility, and says nothing of scattering between other states. It's left out where the dopant mixes them strongly with further levels.", "known_error": "The masses missed our check against measured plasma energies: for 10 pairs of host and dopant, HSE06's median error was 32%, and the meta-GGAs' 19 to 34%. In HSE06, Mo in In₂O₃ got no mass, and counts as a miss. P in Ge was within 1%, Sn in In₂O₃ about 10% too light, C in GaAs 45% too heavy, and Nb in SrTiO₃ 65% too light. Two labs' masses for Al in ZnO themselves differ by a factor of 1.8. The rise of the absorption edge, or of the Fermi level over the valence edge, missed our check: for 10 donors in oxides and GaN, HSE06's was always above the measured one, by a median of 0.24 eV, or 82%, and the meta-GGAs' by 0.23 to 0.29 eV. It had the right order in 39 of the 41 pairs of one lab's samples that differ by over 0.05 eV. The gap's narrowing by carriers missed our check: for Si in β-Ga₂O₃ and Zn in GaAs, HSE06 gave only about 12% of that inferred from measurements, and the meta-GGAs about 5%. In our tests on F in ZnO and Al in Si, a cutoff of 620 eV with finer grids moved the meta-GGAs' change of gap, Fermi level and mass by at most 1%. For Al in 54 atoms of Si, a finer k-mesh moved HSE06's by 3%, 1% and under 1%. The array's shape matters. For 147 dopants in two shapes of cell, scaled to one concentration, r²SCAN's change of gap differed by a median of 0.012 eV (28% of it), and for one in ten by over 0.04 eV, or more than its own size. Between two shapes of cell, for 120 donors and acceptors in r²SCAN, the dopant's effect on the Fermi level differed by a median of 0.006 eV (2% of its depth), and for one in ten by over 0.04 eV (9%). Its effect on the mass differed by under 4% of the mass for nine in ten. ", "r²SCAN, a meta-GGA": {"k_mesh": "3×3×3, through Γ", "spin": "It was run without spin.", "outcome": "Each dopant gives 1 free electron to the host's conduction band, or 3.4×10²⁰ cm⁻³.", "gap_change_eV": -0.02, "conduction_edge": {"shift_eV": -0.043, "weight_kept_percent": 97, "on_the_dopant_percent": 2.1}, "valence_edge": {"shift_eV": -0.023, "weight_kept_percent": 100, "on_the_dopant_percent": 0.3}, "next_valleys": [{"band": "conduction", "at": "L", "from_the_edge_when_undoped_eV": 0.41, "change_eV": -0.004}], "free_electrons": {"with_the_dopant": {"fermi_level_above_the_conduction_edge_eV": 0.625, "fermi_level_above_the_valence_edge_eV": 1.53, "absorption_edge's_rise_eV": 0.631, "optical_mass_in_electron_masses": 0.181, "unscreened_plasma_energy_eV": 1.62}, "undoped_in_a_uniform_background": {"gap_change_eV": -0.002, "fermi_level_above_the_conduction_edge_eV": 0.623, "absorption_edge's_rise_eV": 0.647, "optical_mass_in_electron_masses": 0.175, "unscreened_plasma_energy_eV": 1.65}, "undoped_with_rigid_bands": {"fermi_level_above_the_conduction_edge_eV": 0.624, "absorption_edge's_rise_eV": 0.651, "optical_mass_in_electron_masses": 0.175, "unscreened_plasma_energy_eV": 1.64, "states_at_the_fermi_level_per_eV_cm3": 2.4e+21}, "rigid_bands'_change_with_spin_orbit_coupling": {"fermi_level's_depth_eV": -0.001, "optical_mass_percent": 1}}, "band_at_the_fermi_surface": {"slope_over_the_undoped_band's": 0.97, "at_each_pair_of_k_points": [0.95, 0.95, 0.95, 1.0], "with_only_the_seven_nearest_put_down_to_the_array": 0.96, "with_the_array's_own_slowing": 0.93, "weight_kept_percent": 98, "on_the_dopant_percent": 7.6, "mostly_in_its_shell": "s", "on_the_replaced_atom_when_undoped_percent": 0.9}, "scattering_potential_for_electrons_eV_ang3": 73.0, "notes": ["The dopant's effect on the Fermi level's depth is uncertain, as another method's note shows."]}, "TASK, a meta-GGA made for band gaps": {"k_mesh": "3×3×3, through Γ", "spin": "It was run without spin.", "outcome": "Each dopant gives 1 free electron to the host's conduction band, or 3.4×10²⁰ cm⁻³.", "gap_change_eV": -0.049, "conduction_edge": {"shift_eV": -0.067, "weight_kept_percent": 88, "on_the_dopant_percent": 4.5, "split_between": [{"shift_eV": -0.067, "weight_percent": 88}, {"shift_eV": 0.156, "weight_percent": 11}]}, "valence_edge": {"shift_eV": -0.019, "weight_kept_percent": 100, "on_the_dopant_percent": 0.3}, "next_valleys": [{"band": "conduction", "at": "L", "from_the_edge_when_undoped_eV": 0.338, "change_eV": 0.016}], "free_electrons": {"with_the_dopant": {"fermi_level_above_the_conduction_edge_eV": 0.56, "fermi_level_above_the_valence_edge_eV": 2.054, "absorption_edge's_rise_eV": 0.543, "optical_mass_in_electron_masses": 0.19, "unscreened_plasma_energy_eV": 1.58}, "undoped_in_a_uniform_background": {"gap_change_eV": -0.006, "fermi_level_above_the_conduction_edge_eV": 0.538, "absorption_edge's_rise_eV": 0.563, "optical_mass_in_electron_masses": 0.187, "unscreened_plasma_energy_eV": 1.59}, "undoped_with_rigid_bands": {"fermi_level_above_the_conduction_edge_eV": 0.539, "absorption_edge's_rise_eV": 0.571, "optical_mass_in_electron_masses": 0.188, "unscreened_plasma_energy_eV": 1.59, "states_at_the_fermi_level_per_eV_cm3": 2.5e+21}}, "band_at_the_fermi_surface": {"slope_over_the_undoped_band's": 0.99, "at_each_pair_of_k_points": [0.97, 0.99, 0.98, 1.0], "with_only_the_seven_nearest_put_down_to_the_array": 0.99, "with_the_array's_own_slowing": 0.99, "weight_kept_percent": 97, "on_the_dopant_percent": 9.2, "mostly_in_its_shell": "s", "on_the_replaced_atom_when_undoped_percent": 1.0}, "notes": ["The dopant's effect on the Fermi level's depth is uncertain. Against the uniform background it's +0.02 eV by the sampled k-points, but -0.01 eV by the two cells' own k-meshes, of a depth of 0.56 eV."]}, "LAK, a meta-GGA made for gaps and bonding": {"k_mesh": "3×3×3, through Γ", "spin": "It was run without spin.", "outcome": "Each dopant gives 1 free electron to the host's conduction band, or 3.4×10²⁰ cm⁻³.", "gap_change_eV": -0.035, "conduction_edge": {"shift_eV": -0.057, "weight_kept_percent": 91, "on_the_dopant_percent": 3.7, "split_between": [{"shift_eV": -0.057, "weight_percent": 91}, {"shift_eV": 0.139, "weight_percent": 7}]}, "valence_edge": {"shift_eV": -0.022, "weight_kept_percent": 100, "on_the_dopant_percent": 0.4}, "next_valleys": [{"band": "conduction", "at": "L", "from_the_edge_when_undoped_eV": 0.271, "change_eV": 0.01}], "free_electrons": {"with_the_dopant": {"fermi_level_above_the_conduction_edge_eV": 0.493, "fermi_level_above_the_valence_edge_eV": 1.874, "absorption_edge's_rise_eV": 0.482, "optical_mass_in_electron_masses": 0.193, "unscreened_plasma_energy_eV": 1.57}, "undoped_in_a_uniform_background": {"gap_change_eV": -0.004, "fermi_level_above_the_conduction_edge_eV": 0.479, "absorption_edge's_rise_eV": 0.499, "optical_mass_in_electron_masses": 0.189, "unscreened_plasma_energy_eV": 1.58}, "undoped_with_rigid_bands": {"fermi_level_above_the_conduction_edge_eV": 0.479, "absorption_edge's_rise_eV": 0.503, "optical_mass_in_electron_masses": 0.189, "unscreened_plasma_energy_eV": 1.58, "states_at_the_fermi_level_per_eV_cm3": 2.5e+21}}, "band_at_the_fermi_surface": {"slope_over_the_undoped_band's": 0.98, "at_each_pair_of_k_points": [1.01, 0.99, 0.94, 1.0], "with_only_the_seven_nearest_put_down_to_the_array": 0.98, "with_the_array's_own_slowing": 0.96, "weight_kept_percent": 98, "on_the_dopant_percent": 9.0, "mostly_in_its_shell": "s", "on_the_replaced_atom_when_undoped_percent": 0.9}, "scattering_potential_for_electrons_eV_ang3": 82.0, "notes": ["The dopant's effect on the Fermi level's depth is uncertain, as another method's note shows."]}, "no_result": {"HSE06": "It wasn't run in this cell."}, "agreement": "The methods agree on the number of free carriers. At the undoped lattice the gap narrows in r²SCAN, TASK and LAK. Against the rigid bands', the optical mass changes by no more than 8% in r²SCAN, TASK and LAK."}, "run_times": ["PBEsol relaxation of a doped cell in VASP, 6 runs (64 atoms): 261 to 495 s each on 8 vCPUs (AMD EPYC, Intel Xeon).", "r²SCAN relaxation of a doped cell in VASP, 4 runs (64 to 128 atoms): 1,335 to 6,291 s each on 32 vCPUs (AMD EPYC).", "r²SCAN bands of the doped cell in VASP (128 atoms): 4,572 s on 32 vCPUs (AMD EPYC).", "r²SCAN bands of the undoped cell in VASP (128 atoms): 3,334 s on 32 vCPUs (Intel Xeon).", "r²SCAN bands of the undoped cell with carriers in a uniform background in VASP (128 atoms): 3,228 s on 32 vCPUs (AMD EPYC).", "TASK bands of the doped cell in VASP (128 atoms): 3,776 s on 32 vCPUs (AMD EPYC).", "TASK bands of the undoped cell in VASP (128 atoms): 2,604 s on 32 vCPUs (AMD EPYC).", "TASK bands of the undoped cell with carriers in a uniform background in VASP (128 atoms): 4,359 s on 32 vCPUs (AMD EPYC).", "LAK bands of the doped cell in VASP (128 atoms): 3,013 s on 32 vCPUs (AMD EPYC).", "LAK bands of the undoped cell in VASP (128 atoms): 3,151 s on 32 vCPUs (AMD EPYC).", "LAK bands of the undoped cell with carriers in a uniform background in VASP (128 atoms): 3,075 s on 32 vCPUs (AMD EPYC).", "r²SCAN stress of the doped cell in VASP (128 atoms): 4,301 s on 32 vCPUs (AMD EPYC).", "r²SCAN stress of the undoped cell in VASP (128 atoms): 3,345 s on 32 vCPUs (AMD EPYC)."]}